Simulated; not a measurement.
{"formula": "TiO(IO3)2", "space_group": "Cmc2_1", "property": "effective masses", "method": {"name": "r²SCAN+rVV10 without spin–orbit coupling or phonons, as the bare bands' conductivity masses, averaged over each edge's carriers at 300 K", "program": "The DFT code and BoltzTraP2 26.3.1", "known_error": "In our tests against HSE06 with spin–orbit coupling, r²SCAN's mean masses were 8% off for the electrons of 12 semiconductors and 13% off for the holes of nine, which were mostly too light."}, "notes": ["A carrier's mass is the harmonic mean over directions.", "The distance to the next band is the least at one k-point, among the states within 0.1 eV of the edge.", "Spin–orbit coupling on its heavy atoms can change the masses markedly.", "Coordinates of k are in the reciprocal axes of the conventional cell.", "The remaining notes are on the crystal's structure and ground state.", "The gap in r²SCAN+rVV10 is typically 20 to 30% too narrow, by our tests."], "caution": "Some of these results are doubtful; see the notes after them.", "values": {"electron_mass_mₑ": 1.4, "electron_masses_by_direction_mₑ": {"along b": 0.96, "along c": 1.6, "along a": 1.8}, "electron_density_of_states_mass_mₑ": 1.7, "effective_density_of_conduction_states_at_300_K_per_cm3": 5.6e+19, "conduction_bottom_at": "zone-boundary point k = (1, 0, 0)", "distance_to_the_next_conduction_band_eV": 0.01, "hole_mass_mₑ": 0.97, "hole_masses_by_direction_mₑ": {"along b": 0.4, "along a": 2.6, "along c": 5.0}, "hole_density_of_states_mass_mₑ": 2.4, "effective_density_of_valence_states_at_300_K_per_cm3": 9.6e+19, "valence_top_at": "Γ", "distance_to_the_next_valence_band_eV": 0.0}, "structure": {"cell": {"a": 10.173, "b": 8.062, "c": 7.186}, "sites": [["Ti", "4a", 0, 0.0054, 0], ["I", "8b", 0.2416, 0.3062, 0.2344], ["O", "4a", 0, 0.0752, 0.2328], ["O", "8b", 0.1369, 0.1678, 0.5429], ["O", "8b", 0.1378, 0.1701, 0.9266], ["O", "8b", 0.1695, 0.4918, 0.7356]], "relaxed_in": "r²SCAN+rVV10", "starting_structure": "a calculated one from the Materials Project"}, "ground_state": {"method": "r²SCAN+rVV10", "program": "dft", "energy_above_hull_meV_per_atom": 8, "magnetic_order": "none"}, "notes_on_the_results": {"notes": ["HSE06 puts the valence top at zone-boundary point k = (1, 0, 0), so the holes' masses may differ from these."]}, "run_times": {"this_property": ["r²SCAN+rVV10 single point with band energies, 6 runs (20 atoms, 36 k-points): from 13 s (bands at 42 k-points) to 43 s (bands at 320 k-points) on 16 vCPUs (AMD EPYC), summing to 3.2 min.", "BoltzTraP2, band interpolation and Boltzmann transport (20 atoms, 6 bands, 729 irreducible k-points): 18 s on 4 vCPUs (AMD EPYC).", "Together these used 52 vCPU-minutes."]}}